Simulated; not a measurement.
{"formula": "SrYMg2Ni8", "space_group": "R3m", "property": "magnetic ground state among collinear orders", "method": {"name": "r²SCAN", "program": "dft", "known_error": "On metals of V to Ni other than oxides and halides in our tests, it told rightly whether a magnet has a net moment or is an antiferromagnet in 82 of 96, made strong magnets' net moments 14% too large on average, and gave moments to 13 of 22 that have no magnetic order. Its competing phases and elements may have used any of our builds. Put on one zero, their energies agreed within 0.13 meV per atom in nine of ten, but about one magnetic run in fifty ended in another state."}, "notes": ["The moments are spins alone, and a site's is that within a sphere whose radius is about 0.4 of its atom's shortest bond.", "A label such as Ni1 counts that element's sites, in the structure's order.", "Moments that are too large can reverse the polarisation's sign, as they do in iron.", "In our tests r²SCAN made most magnetic metals' net moments too large, a few by over half. A weak moment can be several times too large, and even a large one may not be real."], "caution": "Some of these results are doubtful; see the notes after them.", "structure": {"cell": {"a": 4.958, "c": 24.328}, "sites": [["Sr", "3a", 0, 0, 0], ["Y", "3a", 0, 0, 0.4993], ["Mg", "3a", 0, 0, 0.3752], ["Mg", "3a", 0, 0, 0.8744], ["Ni", "3a", 0, 0, 0.1875], ["Ni", "3a", 0, 0, 0.6881], ["Ni", "9b", 0.1631, 0.8369, 0.7725], ["Ni", "9b", 0.1666, 0.8334, 0.2679]], "relaxed_in": "r²SCAN", "starting_structure": "a calculated one, made by putting other elements into a structure from the Materials Project or the Crystallography Open Database and relaxing it with the learned potential PET-OMat"}, "values": {"magnetic_order": "ferromagnetic", "kind_of_order_is_decided_in_this_method": false, "net_moment_μB_per_formula_unit": 1.99, "magnetisation_T": 0.13, "site_moments_μB": {"Y": -0.06, "Ni1": 0.33, "Ni2": 0.29, "Ni3": 0.29, "Ni4": 0.33}, "spin_polarisation_at_fermi_level_percent": -67, "list_of_orders": [{"order": "parallel spins", "energy_meV_per_magnetic_atom": 0}, {"order": "spins opposed in none of the Ni3–Ni4 pairs at 4.20 Å and all at 4.40 Å (0.3 μB on only 7/8 of the Ni)", "energy_meV_per_magnetic_atom": 2.4}, {"order": "spins opposed in all of the Ni3–Ni4 pairs at 4.20 Å and none at 4.40 Å (0.2 μB on only 7/8 of the Ni)", "energy_meV_per_magnetic_atom": 4.9}, {"order": "no moments", "energy_meV_per_magnetic_atom": 7.7}]}, "ground_state": {"method": "r²SCAN", "program": "dft", "energy_above_hull_meV_per_atom": 67}, "notes_on_the_results": {"notes": ["By their coarse meshes of k-points, the list's energies can be several meV off.", "The polarisation is averaged over about 0.1 eV, and is negative since it favours the minority spin.", "The magnetic order is undecided, since the lowest states are too close to rank with confidence. One of them has opposed spins and no net moment, and the values are for another. DFT often gives a metal weak moments that the real one lacks, so this one's may not be real.", "This is the lowest state found from 49 collinear starts. The list's distances and energies, per Ni, are from rougher runs with fewer k-points, on the structure relaxed from parallel spins. With the full k-points, and relaxed only where that promised a gain, the best other state lies 2.4 meV per Ni higher."]}}